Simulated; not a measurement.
{"formula": "In2Si2O7", "space_group": "Fd-3m", "property": "thermal expansion", "method": {"name": "the quasi-harmonic approximation to first order (Grüneisen's relation), by finite displacements in r²SCAN", "program": "The DFT code for the forces and stresses, with our own scripts for the phonons and their sums", "known_error": "In our test of r²SCAN on 31 insulators without moments, mostly simple and all bonded in three dimensions, the mean coefficient near 300 K was typically 9% from the measured one, and nine in ten were within 20%."}, "notes": ["The phonons are frozen waves at one special wavevector, in a supercell of 44 atoms, with the crystal pulled and pushed by up to 0.8%.", "The modes and the stiffness are kept as at 0 K, so above 300 K a real crystal's coefficient usually rises further than these do.", "The full quasi-harmonic approximation, which lets the crystal soften as it swells and here, as a simplification, takes each frequency as a straight line in the strain, tends to overshoot in insulators.", "In our test, a finer set of wavevectors typically moved the Grüneisen parameter of a group of modes by under 0.1, but by up to 0.4, and its mean frequency by up to 6%.", "The listed modes are at the volume of 0 K, and their Grüneisen parameters are for pressure from all sides. A single mode's is less sure than a group's, above all at a low frequency.", "Left out are defects, melting and other changes of phase, and any anharmonicity beyond the modes' shift with strain.", "A mean coefficient is over the directions, and at one temperature unless a range is named. The bulk moduli are Reuss's bound. Those at 0 and 300 K are the static lattice's at those temperatures' volumes, so they have only the softening that comes from swelling. The modes are grouped by frequency, and their Grüneisen parameters are weighted by heat capacity. Those, the thermal pressures and any compliances are at the volume of 0 K with zero-point motion, and the mean coefficient is the thermal pressure over three times the modulus there.", "The remaining notes are on the crystal's structure and ground state.", "A real form can lie above another if it is made at high pressure or temperature. DFT can also misrank two forms, as r²SCAN puts rutile above anatase, and hcp Co above bcc.", "The gap in r²SCAN is typically 20 to 30% too narrow, by our tests."], "caution": "The crystal's structure or ground state is in some doubt; see the notes after the results.", "structure": {"origin_choice": 2, "cell": {"a": 9.432}, "sites": [["In", "16c", 0, 0, 0], ["Si", "16d", 0.5, 0.5, 0.5], ["O", "8a", 0.125, 0.125, 0.125], ["O", "48f", 0.4289, 0.125, 0.125]], "relaxed_in": "r²SCAN", "starting_structure": "a measured one from the Crystallography Open Database"}, "values": {"mean_linear_expansion_at_300_K_1e-6_per_K": 7.5, "mean_linear_expansion_by_temperature_1e-6_per_K": {"100 K": 3.5, "200 K": 5.9, "300 K": 7.5, "400 K": 8.4, "500 K": 8.9, "700 K": 9.5, "1000 K": 9.8, "1300 K": 9.9}, "mean_linear_expansion_from_300_to_1000_K_1e-6_per_K": 9.2, "fully_quasi_harmonic_expansion_at_300_K_1e-6_per_K": 7.9, "mean_gruneisen_parameter_at_300_K": 1.96, "mean_frequency_by_third_of_the_modes_cm-1": {"lowest": 185, "middle": 456, "highest": 696}, "gruneisen_parameter_by_third_of_the_modes": {"lowest": 2.6, "middle": 1.4, "highest": 1.5}, "part_of_mean_expansion_by_third_of_the_modes_1e-6_per_K": {"lowest": 4.6, "middle": 1.7, "highest": 1.2}, "thermal_pressure_at_300_K_MPa_per_K": 5.7, "zero_point_swelling_percent_of_volume": 0.81, "volume_at_300_K_Å3_per_atom": 9.65, "density_at_300_K_g_per_cm3": 6.22, "static_bulk_modulus_GPa": 263, "bulk_modulus_at_0_K_GPa": 255, "bulk_modulus_at_300_K_GPa": 251, "heat_capacity_at_constant_pressure_at_300_K_J_per_K_mol_atoms": 17.2, "specific_heat_at_300_K_J_per_g_K": 0.475, "calculated_wavevectors": [{"at": "X", "modes_as_cm-1_and_gruneisen_parameter": [[66, 7.1], [66, 7.1], [90, 4.0], [90, 4.0], [101, 3.3], [101, 3.3], [111, 2.4], [111, 2.4], [155, 2.1], [155, 2.1], [167, 0.8], [167, 0.8], [238, 1.78], [238, 1.78], [246, 2.28], [246, 2.28], [259, 1.78], [259, 1.78], [288, 1.54], [288, 1.54], [311, 1.16], [311, 1.16], [348, 1.31], [348, 1.31], [372, 1.16], [372, 1.16], [384, 0.85], [384, 0.85], [424, 1.27], [424, 1.27], [450, 1.7], [450, 1.7], [457, 1.72], [457, 1.72], [477, 1.32], [477, 1.32], [513, 1.33], [513, 1.33], [521, 1.56], [521, 1.56], [529, 1.43], [529, 1.43], [541, 1.55], [541, 1.55], [592, 1.97], [592, 1.97], [594, 1.33], [594, 1.33], [615, 1.73], [615, 1.73], [632, 1.58], [632, 1.58], [660, 0.79], [660, 0.79], [684, 1.13], [684, 1.13], [686, 1.81], [686, 1.81], [720, 1.07], [720, 1.07], [762, 1.76], [762, 1.76], [832, 1.5], [832, 1.5], [876, 1.47], [876, 1.47]]}]}, "measured": ["Measured on In2Si2O7 (C2/m): density 5112 kg/m³.", "Measured on In2Si2O7 (C2/m): volume 11.89 Å³/atom (300 K, diffraction)."], "ground_state": {"method": "r²SCAN", "program": "dft", "energy_above_hull_meV_per_atom": 113, "magnetic_order": "none"}, "notes_on_the_results": {"notes": ["The wavevectors were chosen by the learned potentials PET-OMAD and PET-MAD, which give 7.7 and 7.2 × 10⁻⁶/K for the mean coefficient at 300 K, on structures that the potentials relaxed and DFT didn't. In our tests on smaller cells such a set typically missed a denser one's mean coefficient by 1%, and one time in ten by 4%.", "No mode at these wavevectors has a negative Grüneisen parameter.", "In DFT the crystal has no imaginary mode at the wavevectors that were calculated for these numbers, near the volume that zero-point motion gives it. It is stable throughout the zone in the learned potentials PET-OMAD, PET-MAD and PET-OMat, on structures that the potentials relaxed and DFT didn't.", "A separate calculation of its harmonic spectrum, by frozen waves, found no imaginary mode at its own wavevectors.", "The remaining notes are on the crystal's structure and ground state.", "The crystal lies 113 meV per atom above another structure of this formula, a measured one (COD 8101227) in space group C2/m."]}, "run_times": {"this_property": ["The learned potential PET-OMAD, relaxation, and quasi-harmonic phonons in supercells (22-atom unit cell): 3.1 min on 4 vCPUs (AMD EPYC).", "The learned potential PET-MAD, relaxation, and quasi-harmonic phonons in supercells (22-atom unit cell): 4.7 min on 4 vCPUs (AMD EPYC).", "The learned potential PET-OMat, relaxation, and quasi-harmonic phonons in supercells (22-atom unit cell): 3.0 min on 4 vCPUs (AMD EPYC).", "r²SCAN single point, 8 runs (22 atoms, 5×5×5 k-mesh): 7 to 9 s each on 4 vCPUs (AMD EPYC), summing to 61 s.", "r²SCAN single point, 10 runs (44 atoms, 36 k-points): 14 to 19 s each on 16 vCPUs (AMD EPYC), summing to 2.9 min.", "Together these used 93 vCPU-minutes."]}}